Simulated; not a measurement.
{"material": "amorphous Ca₀.₆Si₀.₄O₁.₄ on GaN", "family": "amorphous insulators on GaN and silicon carbide", "design": {"channel": "GaN", "host": "Ca", "guest": "Si", "share": 0.4, "nitrogen": 0}, "what": "one periodic stack of amorphous Ca₀.₆Si₀.₄O₁.₄ and GaN(0001), with two interfaces", "formula": "Ca30Ga120H18N120O79Si20", "method": "Quenched from the melt with the learned potential PET-MAD, and partly relaxed in r²SCAN with the channel's inner planes held. The barriers use this stack's line-up, HSE06 edges for the channel, and dielectric-dependent PBE0 edges for the vibrating glass. The channel is two mirrored halves, whose backs are capped with hydrogen and face each other across a gap.", "check_against_measurements": {"summary": "Barriers for holes were compared with 18 photoemission values from three groups, mostly of simple oxides on GaN. A change of insulator within one group's values was 0.63 eV off, against 1.03 eV for predicting no change, but among the metal oxides alone it was hardly better than predicting no change. Barriers for electrons failed the same check (1.6 eV off, no better than no change), and oxynitrides, the interface's own dipole and the other properties are unchecked.", "properties": {"barrier for holes": {"bar": "missed, with an error in a change of 0.63 eV, where 0.5 was allowed and predicting no change gives 1.03", "least_change_taken_as_resolved": "0.65 eV"}}, "failed": {"barrier for electrons": "an error in a change of 1.63 eV, against a bar of 0.50 and 1.60 for predicting no change"}}, "known_limit": "Against 12 measured cases on GaN and SiC, ten of this method's conduction edges were within about 0.8 eV, as often high as low. MgO's was about 3 eV too low, and that of an oxide of Al and Ti 1.5 eV too high. So a change in the barrier for electrons between insulators was no better than predicting none.", "caveats": ["By our own rule, a cell is partly crystallised if its cations' strongest Bragg peak is over half a perfect crystal's. Glassy ones have 0.15 to 0.4 of it, and some lie between.", "The hybrid's gaps of these glasses can miss those of real films by about 2 eV either way. Silica's is 9.9 eV against a measured 8.9 (Afanas'ev and Stesmans, 2000), and MgO's barriers on GaN are 2.3 eV for holes and 0.1 for electrons, against a measured 1.2 and 2.8 (Supardan and colleagues, 2019)."], "quench_ps": 13.8, "partly_crystallised": false, "strongest_bragg_peak_of_the_cations": 0.231, "barriers_ev": {"electrons": 2.397, "holes": 1.224}, "r2scan_gap_at_one_k_point_ev": 2.246, "largest_force_left_ev_angstrom": 0.095, "structure_from_learned_potential": {"lattice_angstrom": [[9.567, 5.524, 0.0], [-9.567, 5.524, 0.0], [0.0, 0.0, 48.86]], "sites_fractional": [["Ga", 0.0042, 0.5073, 0.5747], ["Ga", 0.1719, 0.8405, 0.5756], ["Ga", 0.0029, 0.0018, 0.5757], ["Ga", 0.1683, 0.3363, 0.5747], ["Ga", 0.3385, 0.669, 0.5737], ["Ga", 0.3375, 0.1718, 0.574], ["Ga", 0.4996, 0.5005, 0.5729], ["Ga", 0.6735, 0.8332, 0.5762], ["Ga", 0.5028, 0.0006, 0.5728], ["Ga", 0.6657, 0.33, 0.5724], ["Ga", 0.8279, 0.6591, 0.5752], ["Ga", 0.8313, 0.1689, 0.5753], ["N", 0.1725, 0.6735, 0.562], ["N", 0.337, 0.0038, 0.5608], ["N", 0.167, 0.1694, 0.5615], ["N", 0.3328, 0.5004, 0.5602], ["N", 0.5057, 0.8339, 0.5614], ["N", 0.5018, 0.3357, 0.5605], ["N", 0.6676, 0.6651, 0.5611], ["N", 0.8382, 0.005, 0.5625], ["N", 0.6685, 0.166, 0.5595], ["N", 0.8342, 0.4977, 0.5609], ["N", 0.9976, 0.83, 0.5629], ["N", 0.0008, 0.3366, 0.5628], ["Ga", 0.1677, 0.6681, 0.5215], ["Ga", 0.3337, 0.0004, 0.5211], ["Ga", 0.1664, 0.167, 0.5215], ["Ga", 0.333, 0.4998, 0.5207], ["Ga", 0.5013, 0.8333, 0.5214], ["Ga", 0.4999, 0.3334, 0.5207], ["Ga", 0.6671, 0.6668, 0.5212], ["Ga", 0.8341, 0.0008, 0.522], ["Ga", 0.6672, 0.1664, 0.5204], ["Ga", 0.8336, 0.5, 0.5211], ["Ga", 0.9995, 0.8328, 0.522], ["Ga", 0.9999, 0.3335, 0.5218], ["N", 0.0, 0.5, 0.508], ["N", 0.1667, 0.8333, 0.508], ["N", 0.0, 0.0, 0.508], ["N", 0.1667, 0.3333, 0.508], ["N", 0.3333, 0.6667, 0.508], ["N", 0.3333, 0.1667, 0.508], ["N", 0.5, 0.5, 0.508], ["N", 0.6667, 0.8333, 0.508], ["N", 0.5, 0.0, 0.508], ["N", 0.6667, 0.3333, 0.508], ["N", 0.8333, 0.6667, 0.508], ["N", 0.8333, 0.1667, 0.508], ["Ga", 0.0, 0.5, 0.4679], ["Ga", 0.1667, 0.8333, 0.4679], ["Ga", 0.0, 0.0, 0.4679], ["Ga", 0.1667, 0.3333, 0.4679], ["Ga", 0.3333, 0.6667, 0.4679], ["Ga", 0.3333, 0.1667, 0.4679], ["Ga", 0.5, 0.5, 0.4679], ["Ga", 0.6667, 0.8333, 0.4679], ["Ga", 0.5, 0.0, 0.4679], ["Ga", 0.6667, 0.3333, 0.4679], ["Ga", 0.8333, 0.6667, 0.4679], ["Ga", 0.8333, 0.1667, 0.4679], ["N", 0.1667, 0.6667, 0.4548], ["N", 0.3333, 1.0, 0.4548], ["N", 0.1667, 0.1667, 0.4548], ["N", 0.3333, 0.5, 0.4548], ["N", 0.5, 0.8333, 0.4548], ["N", 0.5, 0.3333, 0.4548], ["N", 0.6667, 0.6667, 0.4548], ["N", 0.8333, 1.0, 0.4548], ["N", 0.6667, 0.1667, 0.4548], ["N", 0.8333, 0.5, 0.4548], ["N", 0.0, 0.8333, 0.4548], ["N", 1.0, 0.3333, 0.4548], ["Ga", 0.1667, 0.6667, 0.4148], ["Ga", 0.3333, 1.0, 0.4148], ["Ga", 0.1667, 0.1667, 0.4148], ["Ga", 0.3333, 0.5, 0.4148], ["Ga", 0.5, 0.8333, 0.4148], ["Ga", 0.5, 0.3333, 0.4148], ["Ga", 0.6667, 0.6667, 0.4148], ["Ga", 0.8333, 1.0, 0.4148], ["Ga", 0.6667, 0.1667, 0.4148], ["Ga", 0.8333, 0.5, 0.4148], ["Ga", 0.0, 0.8333, 0.4148], ["Ga", 1.0, 0.3333, 0.4148], ["N", 0.0, 0.5, 0.4017], ["N", 0.1667, 0.8333, 0.4017], ["N", 0.0, 0.0, 0.4017], ["N", 0.1667, 0.3333, 0.4017], ["N", 0.3333, 0.6667, 0.4017], ["N", 0.3333, 0.1667, 0.4017], ["N", 0.5, 0.5, 0.4017], ["N", 0.6667, 0.8333, 0.4017], ["N", 0.5, 0.0, 0.4017], ["N", 0.6667, 0.3333, 0.4017], ["N", 0.8333, 0.6667, 0.4017], ["N", 0.8333, 0.1667, 0.4017], ["Ga", 0.0, 0.5, 0.3616], ["Ga", 0.1667, 0.8333, 0.3616], ["Ga", 0.0, 0.0, 0.3616], ["Ga", 0.1667, 0.3333, 0.3616], ["Ga", 0.3333, 0.6667, 0.3616], ["Ga", 0.3333, 0.1667, 0.3616], ["Ga", 0.5, 0.5, 0.3616], ["Ga", 0.6667, 0.8333, 0.3616], ["Ga", 0.5, 0.0, 0.3616], ["Ga", 0.6667, 0.3333, 0.3616], ["Ga", 0.8333, 0.6667, 0.3616], ["Ga", 0.8333, 0.1667, 0.3616], ["N", 0.1667, 0.6667, 0.3485], ["N", 0.3333, 1.0, 0.3485], ["N", 0.1667, 0.1667, 0.3485], ["N", 0.3333, 0.5, 0.3485], ["N", 0.5, 0.8333, 0.3485], ["N", 0.5, 0.3333, 0.3485], ["N", 0.6667, 0.6667, 0.3485], ["N", 0.8333, 1.0, 0.3485], ["N", 0.6667, 0.1667, 0.3485], ["N", 0.8333, 0.5, 0.3485], ["N", 0.0, 0.8333, 0.3485], ["N", 1.0, 0.3333, 0.3485], ["H", 0.3333, 1.0, 0.3276], ["H", 0.1667, 0.1667, 0.3276], ["H", 0.3333, 0.5, 0.3276], ["H", 0.5, 0.8333, 0.3276], ["H", 0.6667, 0.6667, 0.3276], ["H", 0.6667, 0.1667, 0.3276], ["H", 0.8333, 0.5, 0.3276], ["H", 0.0, 0.8333, 0.3276], ["H", 1.0, 0.3333, 0.3276], ["Ga", 0.9969, 0.5047, 0.9997], ["Ga", 0.1624, 0.8297, 0.9985], ["Ga", 0.0004, 0.9996, 0.9995], ["Ga", 0.1678, 0.3348, 0.009], ["Ga", 0.3242, 0.6568, 0.9995], ["Ga", 0.3332, 0.1677, 0.0029], ["Ga", 0.5031, 0.5016, 0.0016], ["Ga", 0.6643, 0.8312, 0.9977], ["Ga", 0.5013, 0.9952, 0.9956], ["Ga", 0.662, 0.3272, 0.0], ["Ga", 0.8318, 0.6668, 0.0005], ["Ga", 0.8402, 0.1697, 0.9979], ["N", 0.1637, 0.6663, 0.0136], ["N", 0.3328, 0.998, 0.0109], ["N", 0.1651, 0.1657, 0.0146], ["N", 0.3373, 0.4987, 0.0149], ["N", 0.4948, 0.8275, 0.0118], ["N", 0.499, 0.3329, 0.0146], ["N", 0.6673, 0.6679, 0.0133], ["N", 0.8333, 0.9989, 0.0119], ["N", 0.6678, 0.1622, 0.0115], ["N", 0.8274, 0.4961, 0.013], ["N", 0.9992, 0.8336, 0.0132], ["N", 0.0024, 0.3404, 0.0136], ["Ga", 0.1664, 0.6668, 0.053], ["Ga", 0.3339, 0.998, 0.0521], ["Ga", 0.166, 0.1643, 0.0547], ["Ga", 0.3362, 0.5025, 0.0547], ["Ga", 0.4999, 0.8332, 0.0518], ["Ga", 0.5007, 0.3339, 0.0539], ["Ga", 0.6676, 0.6682, 0.0531], ["Ga", 0.8328, 0.9994, 0.0521], ["Ga", 0.6662, 0.1651, 0.0519], ["Ga", 0.8323, 0.4994, 0.053], ["Ga", 0.0003, 0.8333, 0.0529], ["Ga", 0.9974, 0.3341, 0.054], ["N", 0.0, 0.5, 0.0663], ["N", 0.1667, 0.8333, 0.0663], ["N", 0.0, 0.0, 0.0663], ["N", 0.1667, 0.3333, 0.0663], ["N", 0.3333, 0.6667, 0.0663], ["N", 0.3333, 0.1667, 0.0663], ["N", 0.5, 0.5, 0.0663], ["N", 0.6667, 0.8333, 0.0663], ["N", 0.5, 0.0, 0.0663], ["N", 0.6667, 0.3333, 0.0663], ["N", 0.8333, 0.6667, 0.0663], ["N", 0.8333, 0.1667, 0.0663], ["Ga", 0.0, 0.5, 0.1063], ["Ga", 0.1667, 0.8333, 0.1063], ["Ga", 0.0, 0.0, 0.1063], ["Ga", 0.1667, 0.3333, 0.1063], ["Ga", 0.3333, 0.6667, 0.1063], ["Ga", 0.3333, 0.1667, 0.1063], ["Ga", 0.5, 0.5, 0.1063], ["Ga", 0.6667, 0.8333, 0.1063], ["Ga", 0.5, 0.0, 0.1063], ["Ga", 0.6667, 0.3333, 0.1063], ["Ga", 0.8333, 0.6667, 0.1063], ["Ga", 0.8333, 0.1667, 0.1063], ["N", 0.1667, 0.6667, 0.1194], ["N", 0.3333, 1.0, 0.1194], ["N", 0.1667, 0.1667, 0.1194], ["N", 0.3333, 0.5, 0.1194], ["N", 0.5, 0.8333, 0.1194], ["N", 0.5, 0.3333, 0.1194], ["N", 0.6667, 0.6667, 0.1194], ["N", 0.8333, 1.0, 0.1194], ["N", 0.6667, 0.1667, 0.1194], ["N", 0.8333, 0.5, 0.1194], ["N", 0.0, 0.8333, 0.1194], ["N", 1.0, 0.3333, 0.1194], ["Ga", 0.1667, 0.6667, 0.1595], ["Ga", 0.3333, 1.0, 0.1595], ["Ga", 0.1667, 0.1667, 0.1595], ["Ga", 0.3333, 0.5, 0.1595], ["Ga", 0.5, 0.8333, 0.1595], ["Ga", 0.5, 0.3333, 0.1595], ["Ga", 0.6667, 0.6667, 0.1595], ["Ga", 0.8333, 1.0, 0.1595], ["Ga", 0.6667, 0.1667, 0.1595], ["Ga", 0.8333, 0.5, 0.1595], ["Ga", 0.0, 0.8333, 0.1595], ["Ga", 1.0, 0.3333, 0.1595], ["N", 0.0, 0.5, 0.1726], ["N", 0.1667, 0.8333, 0.1726], ["N", 0.0, 0.0, 0.1726], ["N", 0.1667, 0.3333, 0.1726], ["N", 0.3333, 0.6667, 0.1726], ["N", 0.3333, 0.1667, 0.1726], ["N", 0.5, 0.5, 0.1726], ["N", 0.6667, 0.8333, 0.1726], ["N", 0.5, 0.0, 0.1726], ["N", 0.6667, 0.3333, 0.1726], ["N", 0.8333, 0.6667, 0.1726], ["N", 0.8333, 0.1667, 0.1726], ["Ga", 0.0, 0.5, 0.2126], ["Ga", 0.1667, 0.8333, 0.2126], ["Ga", 0.0, 0.0, 0.2126], ["Ga", 0.1667, 0.3333, 0.2126], ["Ga", 0.3333, 0.6667, 0.2126], ["Ga", 0.3333, 0.1667, 0.2126], ["Ga", 0.5, 0.5, 0.2126], ["Ga", 0.6667, 0.8333, 0.2126], ["Ga", 0.5, 0.0, 0.2126], ["Ga", 0.6667, 0.3333, 0.2126], ["Ga", 0.8333, 0.6667, 0.2126], ["Ga", 0.8333, 0.1667, 0.2126], ["N", 0.1667, 0.6667, 0.2257], ["N", 0.3333, 1.0, 0.2257], ["N", 0.1667, 0.1667, 0.2257], ["N", 0.3333, 0.5, 0.2257], ["N", 0.5, 0.8333, 0.2257], ["N", 0.5, 0.3333, 0.2257], ["N", 0.6667, 0.6667, 0.2257], ["N", 0.8333, 1.0, 0.2257], ["N", 0.6667, 0.1667, 0.2257], ["N", 0.8333, 0.5, 0.2257], ["N", 0.0, 0.8333, 0.2257], ["N", 1.0, 0.3333, 0.2257], ["H", 0.3333, 1.0, 0.2466], ["H", 0.1667, 0.1667, 0.2466], ["H", 0.3333, 0.5, 0.2466], ["H", 0.5, 0.8333, 0.2466], ["H", 0.6667, 0.6667, 0.2466], ["H", 0.6667, 0.1667, 0.2466], ["H", 0.8333, 0.5, 0.2466], ["H", 0.0, 0.8333, 0.2466], ["H", 1.0, 0.3333, 0.2466], ["O", 0.5115, 0.0573, 0.7277], ["O", 0.6868, 0.3426, 0.8703], ["O", 0.3606, 0.6547, 0.6115], ["O", 0.6585, 0.8179, 0.9606], ["Ca", 0.0926, 0.3982, 0.9466], ["O", 0.6332, 0.2878, 0.6094], ["O", 0.5456, 0.7867, 0.8552], ["O", 0.6994, 0.1712, 0.9064], ["O", 0.9362, 0.942, 0.694], ["O", 0.701, 0.1189, 0.8529], ["O", 0.1837, 0.244, 0.8734], ["Si", 0.4814, 0.1304, 0.7976], ["Ca", 0.8947, 0.4328, 0.8925], ["O", 0.0577, 0.0224, 0.9636], ["Ca", 0.0147, 0.3264, 0.7131], ["O", 0.199, 0.0251, 0.657], ["Ca", 0.7623, 0.0382, 0.9334], ["Si", 0.3062, 0.5866, 0.679], ["O", 0.1224, 0.2145, 0.735], ["Ca", 0.8442, 0.2578, 0.8181], ["O", 0.7619, 0.0085, 0.7185], ["Ca", 0.5085, 0.4809, 0.7143], ["O", 0.9726, 0.7249, 0.7392], ["O", 0.8701, 0.0509, 0.8206], ["Ca", 0.4788, 0.3496, 0.8732], ["O", 0.8507, 0.3886, 0.7201], ["O", 0.3633, 0.6543, 0.8958], ["O", 0.8379, 0.4413, 0.6513], ["O", 0.4257, 0.2067, 0.8188], ["O", 0.2306, 0.9684, 0.7334], ["O", 0.9771, 0.7103, 0.6511], ["O", 0.0154, 0.4622, 0.8533], ["O", 0.038, 0.0069, 0.6136], ["O", 0.1398, 0.9244, 0.8552], ["O", 0.2821, 0.5898, 0.9649], ["O", 0.1661, 0.2386, 0.9294], ["O", 0.534, 0.0111, 0.6102], ["Ca", 0.4713, 0.1028, 0.9251], ["Si", 0.0805, 0.2161, 0.8992], ["Si", 0.9832, 0.6595, 0.9497], ["O", 0.9792, 0.6715, 0.8339], ["Ca", 0.2106, 0.8165, 0.658], ["O", 0.9363, 0.172, 0.678], ["O", 0.7399, 0.8007, 0.7931], ["Ca", 0.7069, 0.1005, 0.7553], ["O", 0.6311, 0.833, 0.9069], ["Si", 0.0566, 0.5775, 0.829], ["O", 0.7119, 0.9023, 0.6692], ["Ca", 0.1967, 0.1385, 0.8327], ["Si", 0.9932, 0.8221, 0.8395], ["O", 0.1854, 0.3782, 0.6129], ["O", 0.3332, 0.212, 0.9641], ["O", 0.0014, 0.9081, 0.8109], ["O", 0.4128, 0.9651, 0.8049], ["Si", 0.8857, 0.949, 0.7997], ["Ca", 0.8993, 0.579, 0.6924], ["Ca", 0.0382, 0.8879, 0.8973], ["Ca", 0.9862, 0.3404, 0.6434], ["Ca", 0.864, 0.8487, 0.7356], ["Ca", 0.1696, 0.1001, 0.6987], ["Ca", 0.5476, 0.8472, 0.6373], ["O", 0.127, 0.7889, 0.9618], ["O", 0.4998, 0.9765, 0.9584], ["O", 0.8071, 0.1887, 0.6132], ["Ca", 0.2365, 0.4804, 0.8617], ["O", 0.9762, 0.5144, 0.9613], ["O", 0.1968, 0.8894, 0.6125], ["O", 0.9477, 0.0567, 0.9001], ["Ca", 0.5964, 0.4203, 0.6401], ["O", 0.9395, 0.0202, 0.7695], ["O", 0.2271, 0.675, 0.8292], ["O", 0.0153, 0.5469, 0.612], ["O", 0.1373, 0.4902, 0.6787], ["Ca", 0.3906, 0.3729, 0.7947], ["Ca", 0.8619, 0.8432, 0.6422], ["Ca", 0.3439, 0.7521, 0.7864], ["O", 0.9504, 0.2626, 0.7646], ["O", 0.4792, 0.6121, 0.79], ["Ca", 0.7795, 0.9717, 0.8642], ["O", 0.8991, 0.2021, 0.963], ["Si", 0.639, 0.1785, 0.8758], ["O", 0.3851, 0.5899, 0.7072], ["O", 0.4889, 0.3277, 0.9196], ["O", 0.6491, 0.1988, 0.7921], ["O", 0.6243, 0.1518, 0.6557], ["Si", 0.3958, 0.1009, 0.7364], ["O", 0.4005, 0.4368, 0.8381], ["O", 0.1403, 0.7544, 0.7001], ["O", 0.8465, 0.6656, 0.9625], ["O", 0.7989, 0.6029, 0.6127], ["O", 0.5699, 0.5942, 0.8849], ["O", 0.5154, 0.4907, 0.9632], ["Si", 0.0542, 0.1966, 0.7652], ["Si", 0.1874, 0.1164, 0.9439], ["Si", 0.1395, 0.791, 0.7316], ["O", 0.1953, 0.7159, 0.7526], ["Si", 0.6006, 0.7291, 0.7709], ["O", 0.6436, 0.6684, 0.7448], ["Ca", 0.3845, 0.8969, 0.8489], ["O", 0.3734, 0.7522, 0.6706], ["O", 0.9635, 0.6577, 0.9167], ["Ca", 0.6788, 0.6655, 0.9325], ["Si", 0.6513, 0.1627, 0.6236], ["O", 0.4675, 0.4831, 0.6107], ["O", 0.3621, 0.5137, 0.6553], ["Si", 0.4933, 0.3438, 0.9516], ["O", 0.5617, 0.8471, 0.7619], ["Ca", 0.646, 0.2628, 0.6953], ["Ca", 0.9552, 0.5144, 0.7588], ["Si", 0.8357, 0.0127, 0.6891], ["Si", 0.3406, 0.5048, 0.6222], ["O", 0.1598, 0.2381, 0.7912], ["Ca", 0.6027, 0.6418, 0.8343], ["O", 0.4102, 0.2256, 0.7164], ["O", 0.2249, 0.033, 0.9224], ["Si", 0.5228, 0.713, 0.8855], ["O", 0.417, 0.1557, 0.7681], ["O", 0.862, 0.8063, 0.8572], ["O", 0.702, 0.8253, 0.6122], ["O", 0.6486, 0.4712, 0.685], ["O", 0.3202, 0.1694, 0.6114], ["O", 0.6026, 0.3004, 0.9639], ["Ca", 0.4362, 0.7646, 0.9399], ["O", 0.9892, 0.489, 0.8016], ["Ca", 0.5168, 0.8421, 0.7119], ["Si", 0.91, 0.5753, 0.6311], ["Si", 0.1915, 0.0288, 0.6241], ["O", 0.4678, 0.0839, 0.8783], ["O", 0.0439, 0.3414, 0.9018]]}, "structure_after_r2scan": {"lattice_angstrom": [[9.567, 5.524, 0.0], [-9.567, 5.524, 0.0], [0.0, 0.0, 48.86]], "sites_fractional": [["Ga", 0.0039, 0.5065, 0.5746], ["Ga", 0.1716, 0.8389, 0.5753], ["Ga", 0.003, 0.0008, 0.5757], ["Ga", 0.1681, 0.3355, 0.5746], ["Ga", 0.3385, 0.668, 0.5736], ["Ga", 0.3372, 0.1705, 0.5741], ["Ga", 0.4995, 0.4997, 0.5727], ["Ga", 0.6736, 0.8329, 0.5764], ["Ga", 0.5024, 0.9998, 0.5726], ["Ga", 0.6655, 0.3293, 0.5723], ["Ga", 0.828, 0.6584, 0.575], ["Ga", 0.831, 0.1683, 0.5751], ["N", 0.1724, 0.6724, 0.5619], ["N", 0.3366, 0.003, 0.5607], ["N", 0.1671, 0.1687, 0.5615], ["N", 0.3327, 0.4996, 0.56], ["N", 0.5056, 0.8332, 0.5614], ["N", 0.5014, 0.3347, 0.5605], ["N", 0.6676, 0.6648, 0.5611], ["N", 0.8385, 0.0045, 0.5625], ["N", 0.6683, 0.1656, 0.5594], ["N", 0.8341, 0.497, 0.5608], ["N", 0.9977, 0.8293, 0.5627], ["N", 0.0007, 0.3362, 0.5626], ["Ga", 0.1678, 0.668, 0.5216], ["Ga", 0.3338, 0.0004, 0.5211], ["Ga", 0.1664, 0.167, 0.5215], ["Ga", 0.3329, 0.4997, 0.5207], ["Ga", 0.5013, 0.8332, 0.5214], ["Ga", 0.4998, 0.3333, 0.5208], ["Ga", 0.6671, 0.6669, 0.5213], ["Ga", 0.8341, 0.0007, 0.5221], ["Ga", 0.6672, 0.1664, 0.5204], ["Ga", 0.8335, 0.4999, 0.5211], ["Ga", 0.9995, 0.8327, 0.522], ["Ga", 0.9999, 0.3335, 0.5219], ["N", 0.0, 0.5, 0.508], ["N", 0.1667, 0.8333, 0.508], ["N", 0.0, 0.0, 0.508], ["N", 0.1667, 0.3333, 0.508], ["N", 0.3333, 0.6667, 0.508], ["N", 0.3333, 0.1667, 0.508], ["N", 0.5, 0.5, 0.508], ["N", 0.6667, 0.8333, 0.508], ["N", 0.5, 0.0, 0.508], ["N", 0.6667, 0.3333, 0.508], ["N", 0.8333, 0.6667, 0.508], ["N", 0.8333, 0.1667, 0.508], ["Ga", 0.0, 0.5, 0.4679], ["Ga", 0.1667, 0.8333, 0.4679], ["Ga", 0.0, 0.0, 0.4679], ["Ga", 0.1667, 0.3333, 0.4679], ["Ga", 0.3333, 0.6667, 0.4679], ["Ga", 0.3333, 0.1667, 0.4679], ["Ga", 0.5, 0.5, 0.4679], ["Ga", 0.6667, 0.8333, 0.4679], ["Ga", 0.5, 0.0, 0.4679], ["Ga", 0.6667, 0.3333, 0.4679], ["Ga", 0.8333, 0.6667, 0.4679], ["Ga", 0.8333, 0.1667, 0.4679], ["N", 0.1667, 0.6667, 0.4548], ["N", 0.3333, 1.0, 0.4548], ["N", 0.1667, 0.1667, 0.4548], ["N", 0.3333, 0.5, 0.4548], ["N", 0.5, 0.8333, 0.4548], ["N", 0.5, 0.3333, 0.4548], ["N", 0.6667, 0.6667, 0.4548], ["N", 0.8333, 1.0, 0.4548], ["N", 0.6667, 0.1667, 0.4548], ["N", 0.8333, 0.5, 0.4548], ["N", 0.0, 0.8333, 0.4548], ["N", 1.0, 0.3333, 0.4548], ["Ga", 0.1667, 0.6667, 0.4148], ["Ga", 0.3333, 1.0, 0.4148], ["Ga", 0.1667, 0.1667, 0.4148], ["Ga", 0.3333, 0.5, 0.4148], ["Ga", 0.5, 0.8333, 0.4148], ["Ga", 0.5, 0.3333, 0.4148], ["Ga", 0.6667, 0.6667, 0.4148], ["Ga", 0.8333, 1.0, 0.4148], ["Ga", 0.6667, 0.1667, 0.4148], ["Ga", 0.8333, 0.5, 0.4148], ["Ga", 0.0, 0.8333, 0.4148], ["Ga", 1.0, 0.3333, 0.4148], ["N", 0.0, 0.5, 0.4017], ["N", 0.1667, 0.8333, 0.4017], ["N", 0.0, 0.0, 0.4017], ["N", 0.1667, 0.3333, 0.4017], ["N", 0.3333, 0.6667, 0.4017], ["N", 0.3333, 0.1667, 0.4017], ["N", 0.5, 0.5, 0.4017], ["N", 0.6667, 0.8333, 0.4017], ["N", 0.5, 0.0, 0.4017], ["N", 0.6667, 0.3333, 0.4017], ["N", 0.8333, 0.6667, 0.4017], ["N", 0.8333, 0.1667, 0.4017], ["Ga", 0.0, 0.5, 0.3616], ["Ga", 0.1667, 0.8333, 0.3616], ["Ga", 0.0, 0.0, 0.3616], ["Ga", 0.1667, 0.3333, 0.3616], ["Ga", 0.3333, 0.6667, 0.3616], ["Ga", 0.3333, 0.1667, 0.3616], ["Ga", 0.5, 0.5, 0.3616], ["Ga", 0.6667, 0.8333, 0.3616], ["Ga", 0.5, 0.0, 0.3616], ["Ga", 0.6667, 0.3333, 0.3616], ["Ga", 0.8333, 0.6667, 0.3616], ["Ga", 0.8333, 0.1667, 0.3616], ["N", 0.1667, 0.6667, 0.3485], ["N", 0.3333, 1.0, 0.3485], ["N", 0.1667, 0.1667, 0.3485], ["N", 0.3333, 0.5, 0.3485], ["N", 0.5, 0.8333, 0.3485], ["N", 0.5, 0.3333, 0.3485], ["N", 0.6667, 0.6667, 0.3485], ["N", 0.8333, 1.0, 0.3485], ["N", 0.6667, 0.1667, 0.3485], ["N", 0.8333, 0.5, 0.3485], ["N", 0.0, 0.8333, 0.3485], ["N", 1.0, 0.3333, 0.3485], ["H", 0.3333, 1.0, 0.3276], ["H", 0.1667, 0.1667, 0.3276], ["H", 0.3333, 0.5, 0.3276], ["H", 0.5, 0.8333, 0.3276], ["H", 0.6667, 0.6667, 0.3276], ["H", 0.6667, 0.1667, 0.3276], ["H", 0.8333, 0.5, 0.3276], ["H", 0.0, 0.8333, 0.3276], ["H", 1.0, 0.3333, 0.3276], ["Ga", 0.9958, 0.5053, 0.9997], ["Ga", 0.1612, 0.83, 0.9984], ["Ga", 0.9999, 0.0003, 0.9994], ["Ga", 0.1672, 0.3357, 0.0086], ["Ga", 0.3232, 0.6571, 0.9994], ["Ga", 0.3321, 0.1687, 0.0028], ["Ga", 0.5024, 0.5027, 0.0015], ["Ga", 0.6632, 0.8324, 0.9974], ["Ga", 0.4996, 0.996, 0.9955], ["Ga", 0.661, 0.3281, 0.9998], ["Ga", 0.8309, 0.6675, 0.0], ["Ga", 0.8395, 0.1706, 0.9977], ["N", 0.1628, 0.6669, 0.0135], ["N", 0.3315, 0.9989, 0.0109], ["N", 0.1645, 0.1665, 0.0145], ["N", 0.3369, 0.4996, 0.0148], ["N", 0.4938, 0.8285, 0.0117], ["N", 0.4981, 0.3337, 0.0145], ["N", 0.667, 0.669, 0.013], ["N", 0.833, 0.9999, 0.0118], ["N", 0.6669, 0.1633, 0.0114], ["N", 0.8265, 0.4971, 0.0129], ["N", 0.9982, 0.834, 0.0131], ["N", 0.0016, 0.3411, 0.0135], ["Ga", 0.1663, 0.6669, 0.0529], ["Ga", 0.3336, 0.9981, 0.0521], ["Ga", 0.1659, 0.1645, 0.0545], ["Ga", 0.3361, 0.5025, 0.0545], ["Ga", 0.4996, 0.8333, 0.0517], ["Ga", 0.5006, 0.334, 0.0538], ["Ga", 0.6677, 0.6684, 0.0529], ["Ga", 0.8327, 0.9994, 0.052], ["Ga", 0.6661, 0.1652, 0.0518], ["Ga", 0.832, 0.4997, 0.0528], ["Ga", 0.0, 0.8332, 0.0528], ["Ga", 0.9973, 0.3343, 0.0538], ["N", 0.0, 0.5, 0.0663], ["N", 0.1667, 0.8333, 0.0663], ["N", 0.0, 0.0, 0.0663], ["N", 0.1667, 0.3333, 0.0663], ["N", 0.3333, 0.6667, 0.0663], ["N", 0.3333, 0.1667, 0.0663], ["N", 0.5, 0.5, 0.0663], ["N", 0.6667, 0.8333, 0.0663], ["N", 0.5, 0.0, 0.0663], ["N", 0.6667, 0.3333, 0.0663], ["N", 0.8333, 0.6667, 0.0663], ["N", 0.8333, 0.1667, 0.0663], ["Ga", 0.0, 0.5, 0.1063], ["Ga", 0.1667, 0.8333, 0.1063], ["Ga", 0.0, 0.0, 0.1063], ["Ga", 0.1667, 0.3333, 0.1063], ["Ga", 0.3333, 0.6667, 0.1063], ["Ga", 0.3333, 0.1667, 0.1063], ["Ga", 0.5, 0.5, 0.1063], ["Ga", 0.6667, 0.8333, 0.1063], ["Ga", 0.5, 0.0, 0.1063], ["Ga", 0.6667, 0.3333, 0.1063], ["Ga", 0.8333, 0.6667, 0.1063], ["Ga", 0.8333, 0.1667, 0.1063], ["N", 0.1667, 0.6667, 0.1194], ["N", 0.3333, 1.0, 0.1194], ["N", 0.1667, 0.1667, 0.1194], ["N", 0.3333, 0.5, 0.1194], ["N", 0.5, 0.8333, 0.1194], ["N", 0.5, 0.3333, 0.1194], ["N", 0.6667, 0.6667, 0.1194], ["N", 0.8333, 1.0, 0.1194], ["N", 0.6667, 0.1667, 0.1194], ["N", 0.8333, 0.5, 0.1194], ["N", 0.0, 0.8333, 0.1194], ["N", 1.0, 0.3333, 0.1194], ["Ga", 0.1667, 0.6667, 0.1595], ["Ga", 0.3333, 1.0, 0.1595], ["Ga", 0.1667, 0.1667, 0.1595], ["Ga", 0.3333, 0.5, 0.1595], ["Ga", 0.5, 0.8333, 0.1595], ["Ga", 0.5, 0.3333, 0.1595], ["Ga", 0.6667, 0.6667, 0.1595], ["Ga", 0.8333, 1.0, 0.1595], ["Ga", 0.6667, 0.1667, 0.1595], ["Ga", 0.8333, 0.5, 0.1595], ["Ga", 0.0, 0.8333, 0.1595], ["Ga", 1.0, 0.3333, 0.1595], ["N", 0.0, 0.5, 0.1726], ["N", 0.1667, 0.8333, 0.1726], ["N", 0.0, 0.0, 0.1726], ["N", 0.1667, 0.3333, 0.1726], ["N", 0.3333, 0.6667, 0.1726], ["N", 0.3333, 0.1667, 0.1726], ["N", 0.5, 0.5, 0.1726], ["N", 0.6667, 0.8333, 0.1726], ["N", 0.5, 0.0, 0.1726], ["N", 0.6667, 0.3333, 0.1726], ["N", 0.8333, 0.6667, 0.1726], ["N", 0.8333, 0.1667, 0.1726], ["Ga", 0.0, 0.5, 0.2126], ["Ga", 0.1667, 0.8333, 0.2126], ["Ga", 0.0, 0.0, 0.2126], ["Ga", 0.1667, 0.3333, 0.2126], ["Ga", 0.3333, 0.6667, 0.2126], ["Ga", 0.3333, 0.1667, 0.2126], ["Ga", 0.5, 0.5, 0.2126], ["Ga", 0.6667, 0.8333, 0.2126], ["Ga", 0.5, 0.0, 0.2126], ["Ga", 0.6667, 0.3333, 0.2126], ["Ga", 0.8333, 0.6667, 0.2126], ["Ga", 0.8333, 0.1667, 0.2126], ["N", 0.1667, 0.6667, 0.2257], ["N", 0.3333, 1.0, 0.2257], ["N", 0.1667, 0.1667, 0.2257], ["N", 0.3333, 0.5, 0.2257], ["N", 0.5, 0.8333, 0.2257], ["N", 0.5, 0.3333, 0.2257], ["N", 0.6667, 0.6667, 0.2257], ["N", 0.8333, 1.0, 0.2257], ["N", 0.6667, 0.1667, 0.2257], ["N", 0.8333, 0.5, 0.2257], ["N", 0.0, 0.8333, 0.2257], ["N", 1.0, 0.3333, 0.2257], ["H", 0.3333, 1.0, 0.2466], ["H", 0.1667, 0.1667, 0.2466], ["H", 0.3333, 0.5, 0.2466], ["H", 0.5, 0.8333, 0.2466], ["H", 0.6667, 0.6667, 0.2466], ["H", 0.6667, 0.1667, 0.2466], ["H", 0.8333, 0.5, 0.2466], ["H", 0.0, 0.8333, 0.2466], ["H", 1.0, 0.3333, 0.2466], ["O", 0.5106, 0.0512, 0.7264], ["O", 0.6751, 0.3417, 0.8705], ["O", 0.361, 0.6526, 0.6113], ["O", 0.655, 0.8203, 0.9604], ["Ca", 0.0887, 0.4006, 0.9459], ["O", 0.6318, 0.2869, 0.6092], ["O", 0.5407, 0.7887, 0.8547], ["O", 0.6961, 0.1789, 0.9071], ["O", 0.9337, 0.9393, 0.6921], ["O", 0.7109, 0.1299, 0.8542], ["O", 0.1761, 0.2397, 0.8733], ["Si", 0.474, 0.1239, 0.7972], ["Ca", 0.886, 0.4304, 0.8917], ["O", 0.0565, 0.0243, 0.9635], ["Ca", 0.0089, 0.3199, 0.7128], ["O", 0.1987, 0.0196, 0.6569], ["Ca", 0.7561, 0.0416, 0.9331], ["Si", 0.3052, 0.5802, 0.6789], ["O", 0.1155, 0.2052, 0.7344], ["Ca", 0.839, 0.2549, 0.8176], ["O", 0.7654, 0.0042, 0.7193], ["Ca", 0.507, 0.4755, 0.7146], ["O", 0.9686, 0.7222, 0.7379], ["O", 0.8648, 0.0471, 0.8203], ["Ca", 0.4728, 0.3547, 0.8735], ["O", 0.8473, 0.3856, 0.7195], ["O", 0.3544, 0.659, 0.895], ["O", 0.8355, 0.439, 0.6509], ["O", 0.4176, 0.2028, 0.8176], ["O", 0.2292, 0.9616, 0.7317], ["O", 0.9744, 0.708, 0.651], ["O", 0.0062, 0.4568, 0.8527], ["O", 0.0369, 0.0021, 0.6136], ["O", 0.1415, 0.9211, 0.8549], ["O", 0.28, 0.5901, 0.9647], ["O", 0.1633, 0.2404, 0.9292], ["O", 0.5333, 0.0101, 0.6099], ["Ca", 0.4671, 0.1047, 0.9249], ["Si", 0.0753, 0.2153, 0.8993], ["Si", 0.9818, 0.6604, 0.9494], ["O", 0.972, 0.6681, 0.8344], ["Ca", 0.208, 0.8108, 0.6581], ["O", 0.9251, 0.1672, 0.6774], ["O", 0.7341, 0.7973, 0.793], ["Ca", 0.7026, 0.0954, 0.7552], ["O", 0.6216, 0.8356, 0.9068], ["Si", 0.0467, 0.5725, 0.8285], ["O", 0.7006, 0.895, 0.6707], ["Ca", 0.192, 0.1375, 0.8324], ["Si", 0.9911, 0.8204, 0.8401], ["O", 0.1854, 0.3767, 0.6127], ["O", 0.3314, 0.214, 0.964], ["O", 0.996, 0.9039, 0.8114], ["O", 0.4027, 0.9594, 0.8053], ["Si", 0.8807, 0.9447, 0.7998], ["Ca", 0.8935, 0.5763, 0.6923], ["Ca", 0.0361, 0.8879, 0.8973], ["Ca", 0.9833, 0.3377, 0.6435], ["Ca", 0.864, 0.8501, 0.7347], ["Ca", 0.1691, 0.095, 0.6983], ["Ca", 0.5449, 0.8465, 0.6374], ["O", 0.1258, 0.7897, 0.9617], ["O", 0.4962, 0.9785, 0.9584], ["O", 0.806, 0.1884, 0.6128], ["Ca", 0.2263, 0.4775, 0.8619], ["O", 0.9742, 0.5157, 0.9614], ["O", 0.1954, 0.8848, 0.6123], ["O", 0.9419, 0.0569, 0.9006], ["Ca", 0.5962, 0.4204, 0.6402], ["O", 0.9357, 0.0151, 0.7695], ["O", 0.2171, 0.6686, 0.8284], ["O", 0.0143, 0.5458, 0.6119], ["O", 0.1369, 0.4806, 0.6782], ["Ca", 0.3842, 0.3706, 0.7945], ["Ca", 0.8602, 0.842, 0.6429], ["Ca", 0.3388, 0.7502, 0.7862], ["O", 0.9466, 0.2578, 0.7638], ["O", 0.4755, 0.6077, 0.7889], ["Ca", 0.7749, 0.9717, 0.864], ["O", 0.8979, 0.2031, 0.9628], ["Si", 0.6351, 0.1796, 0.8761], ["O", 0.3838, 0.5832, 0.7071], ["O", 0.4845, 0.3295, 0.9196], ["O", 0.6417, 0.1897, 0.7923], ["O", 0.6225, 0.1486, 0.6554], ["Si", 0.3942, 0.0936, 0.7353], ["O", 0.3899, 0.4342, 0.8378], ["O", 0.1355, 0.7422, 0.6996], ["O", 0.8443, 0.6667, 0.9619], ["O", 0.7979, 0.6013, 0.6123], ["O", 0.5597, 0.596, 0.885], ["O", 0.514, 0.4932, 0.9632], ["Si", 0.0491, 0.1904, 0.7647], ["Si", 0.1856, 0.119, 0.9438], ["Si", 0.1354, 0.7844, 0.7308], ["O", 0.1884, 0.71, 0.7525], ["Si", 0.5976, 0.7271, 0.7702], ["O", 0.6433, 0.6697, 0.744], ["Ca", 0.3589, 0.8918, 0.849], ["O", 0.3701, 0.7452, 0.6704], ["O", 0.9662, 0.659, 0.9165], ["Ca", 0.6732, 0.6694, 0.932], ["Si", 0.6499, 0.1617, 0.6234], ["O", 0.4672, 0.4807, 0.6103], ["O", 0.3642, 0.5108, 0.6551], ["Si", 0.4915, 0.3462, 0.9515], ["O", 0.5564, 0.8436, 0.7615], ["Ca", 0.6432, 0.2594, 0.695], ["Ca", 0.9524, 0.5116, 0.758], ["Si", 0.831, 0.0088, 0.689], ["Si", 0.3408, 0.5026, 0.6221], ["O", 0.1551, 0.2338, 0.7906], ["Ca", 0.5876, 0.6394, 0.8332], ["O", 0.4084, 0.2187, 0.7155], ["O", 0.2229, 0.036, 0.9221], ["Si", 0.5144, 0.7164, 0.8851], ["O", 0.4133, 0.146, 0.767], ["O", 0.867, 0.8119, 0.859], ["O", 0.7016, 0.827, 0.6124], ["O", 0.6465, 0.4689, 0.6848], ["O", 0.3187, 0.1651, 0.6113], ["O", 0.6012, 0.3034, 0.9638], ["Ca", 0.4296, 0.7665, 0.9395], ["O", 0.9763, 0.4852, 0.8012], ["Ca", 0.5202, 0.836, 0.7111], ["Si", 0.9084, 0.5736, 0.6309], ["Si", 0.1905, 0.024, 0.6241], ["O", 0.4651, 0.077, 0.8783], ["O", 0.0413, 0.3426, 0.9014]]}, "definitions": "The barrier for holes is the channel's valence edge less the insulator's, and that for electrons is the insulator's conduction edge less the channel's. By our own rule, the glass's valence edge passes over one filled level for every 20 anions, which in oxides usually puts it 0.2 to 0.7 eV under the highest, and with nitrogen can put it further. Its conduction edge passes over up to as many empty levels that are spread over fewer than ten atoms.", "run_times": ["r²SCAN and HSE06 on the channel's crystal (4 atoms): 11 s on 16 vCPUs (Intel Xeon).", "melt, quench and vibrations of the glass with PET-MAD, 6 runs (113 atoms): 1,828 to 2,548 s each on 4 vCPUs (AMD EPYC).", "r²SCAN relaxation of the glass in the DFT code, 6 runs (113 atoms): 233 to 663 s each on 16 vCPUs (AMD EPYC, Intel Xeon).", "levels of the glass in the DFT code, once with HSE06 and twice with dielectric-dependent PBE0, 6 runs (113 atoms): 206 to 513 s each on 16 vCPUs (AMD EPYC, Intel Xeon).", "melt and quench of the insulator on the channel with PET-MAD, 10 runs (297 atoms): 826 to 1,990 s each on 16 vCPUs (AMD EPYC, Intel Xeon).", "r²SCAN relaxation of the stack in the DFT code, 10 runs (387 atoms): 422 to 897 s each on 16 vCPUs (Intel Xeon)."]}